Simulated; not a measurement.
{"formula": "C15H13MnNO5", "space_group": "P-1", "property": "effective masses", "method": {"name": "r²SCAN+rVV10 without spin–orbit coupling or phonons, as the bare bands' conductivity masses, averaged over each edge's carriers at 300 K", "program": "The DFT code and BoltzTraP2 26.3.1", "known_error": "We have no test on magnets or on bands as narrow as its electrons' and holes', whose masses depend strongly on the functional, and whose real carriers often hop as small polarons."}, "notes": ["A carrier's mass is the harmonic mean over directions.", "The distance to the next band is the least at one k-point, among the states within 0.1 eV of the edge.", "A density-of-states mass is that of one band with both spins which would hold as many carriers.", "The moments are held in their order, which a real crystal may have lost at 300 K. Another order, even of nearly the same energy, can halve or double a heavy mass.", "Values are capped at 50 mₑ. A heavier mass is only rough, and the interpolation's noise can make it far too light.", "Coordinates of k are in the reciprocal axes of the conventional cell.", "The remaining notes are on the crystal's structure and ground state.", "Without a U, the gap in r²SCAN+rVV10 of a compound with moments on an open d shell can be several times too narrow.", "r²SCAN+rVV10 can choose the wrong magnetic order, or give one to a crystal that really has none."], "caution": "Some of these results are doubtful; see the notes after them.", "values": {"electron_mass_mₑ": 3.7, "electron_masses_by_direction_mₑ": {"at 16° from b": 2.0, "at 19° from [1−1−1]": 4.3, "at 18° from [101]": 12}, "electron_density_of_states_mass_mₑ": 4.8, "effective_density_of_conduction_states_at_300_K_per_cm3": 2.7e+20, "conduction_bottom_at": "near k = (0.3, −0.39, 0.44)", "distance_to_the_next_conduction_band_of_its_spin_eV": 0.23, "distance_to_the_conduction_bottom_of_the_other_spin_eV": 0.03, "hole_mass_mₑ": 26, "hole_masses_by_direction_mₑ": {"at 13° from the normal to the ab plane": 15, "at 18° from a": 33, "at 19° from [110]": "over 50"}, "hole_density_of_states_mass_mₑ": 9.3, "effective_density_of_valence_states_at_300_K_per_cm3": 7.1e+20, "valence_top_at": "zone-boundary point k = (0.5, −0.5, 0)", "distance_to_the_next_valence_band_of_its_spin_eV": 0.32, "distance_to_the_valence_top_of_the_other_spin_eV": 0.01}, "structure": {"cell": {"a": 7.309, "b": 10.172, "c": 10.779, "alpha": 114.18, "beta": 104.28, "gamma": 96.36}, "sites": [["N", "2i", 0.1793, 0.7281, 0.9227], ["H", "2i", 0.0918, 0.577, 0.4826], ["H", "2i", 0.0222, 0.6849, 0.7185], ["H", "2i", 0.032, 0.7257, 0.4474], ["H", "2i", 0.0802, 0.3127, 0.8097], ["H", "2i", 0.192, -0.005, 0.3389], ["H", "2i", 0.2374, 0.661, 0.4156], ["H", "2i", 0.2513, 0.2883, 0.4607], ["H", "2i", 0.3614, 0.5678, 0.1972], ["H", "2i", 0.2028, 0.3889, 0.0818], ["H", "2i", 0.3585, 0.0496, 0.5938], ["H", "2i", 0.3395, 0.7686, 0.1254], ["H", "2i", 0.3637, 0.5205, 0.6935], ["H", "2i", 0.4299, 0.4304, 0.0641], ["Mn", "1a", 0, 0, 0], ["Mn", "1d", 0.5, 0, 0], ["C", "2i", 0.0342, 0.4811, 0.7414], ["C", "2i", 0.0869, 0.626, 0.4095], ["C", "2i", 0.0731, 0.6327, 0.7854], ["C", "2i", 0.0932, 0.0321, 0.6432], ["C", "2i", 0.1095, -0.0034, 0.4103], ["C", "2i", 0.1096, 0.4307, 0.8409], ["C", "2i", 0.1916, 0.0637, 0.7962], ["C", "2i", 0.2015, 0.0285, 0.552], ["C", "2i", 0.2215, 0.5307, 0.9816], ["C", "2i", 0.2534, 0.6808, 0.0205], ["C", "2i", 0.3083, 0.4779, 0.088], ["C", "2i", 0.3596, 0.3818, 0.4788], ["C", "2i", 0.3682, 0.2326, 0.23], ["C", "2i", 0.4225, 0.5103, 0.6081], ["C", "2i", 0.4368, 0.3709, 0.3698], ["O", "2i", 0.0949, 0.1028, 0.8821], ["O", "2i", 0.2008, 0.1546, 0.1975], ["O", "2i", 0.2146, 0.8724, 0.9632], ["O", "2i", 0.3638, 0.049, 0.8277], ["O", "2i", 0.4803, 0.2047, 0.1559]], "relaxed_in": "r²SCAN+rVV10", "starting_structure": "a measured one from the Crystallography Open Database"}, "ground_state": {"method": "r²SCAN+rVV10", "program": "dft", "energy_above_hull_meV_per_atom": 205, "magnetic_order": "ferrimagnetic"}, "notes_on_the_results": {"notes": ["Holes, whose edge lies at the zone-boundary point k = (0.5, −0.5, 0): 14.6 mₑ at 13° from the normal to the ab plane, 33.0 at 18° from a and 61 at 19° from [110], with a harmonic mean of 26.0. Their density-of-states mass, that of one band with both spins which would hold as many carriers as all their valleys do, is 9.27 mₑ. At the edge's own wavevector, the next band of its spin lies 0.36 eV lower. Among the states within 0.1 eV of the edge, that vertical distance falls to about 0.32 eV. The other spin's edge lies about 0.01 eV lower.", "HSE06 puts the conduction bottom near k = (0.24, −0.39, 0.4), so the electrons' masses may differ from these.", "HSE06 puts the valence top at zone-boundary point k = (0.5, 0, 0), so the holes' masses may differ from these.", "The gap of these bands, 1.15 eV, is well under HSE06's, 2.53, so their edges may be other states than the real ones, or have other shapes.", "The remaining notes are on the crystal's structure and ground state.", "Its opposed Mn moments are equal, as in an antiferromagnet, and it counts as ferrimagnetic only because no symmetry relates their sites."]}, "run_times": {"this_property": ["r²SCAN+rVV10 single point with band energies, 6 runs (70 atoms, 80 k-points, spin-polarised): from 55 s (bands at 1 k-point) to 3.9 min (bands at 320 k-points) on 16 vCPUs (AMD EPYC), summing to 15 min.", "BoltzTraP2, band interpolation and Boltzmann transport (70 atoms, 10 bands, 436 irreducible k-points): 7 s on 4 vCPUs (AMD EPYC).", "Together these used 4.0 vCPU-hours."]}}